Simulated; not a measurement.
{"fragment": "Al(CH3CH(CH2)CH3)3", "formula": "AlC12H27", "covered_by": "Cu*, 40 in the cell, or 21.9 a nm²", "abbreviations": {"CH3CH(CH2)CH3": "isobutyl, C4H9"}, "face": "θ-CuAl₂(001)", "about": "Part of a network of reactions for the thermal atomic layer deposition of CuAl2 on itself. The slab was cut from the crystal at rev-vdW-DF2's lattice (a = 6.044, c = 4.870 Å), and is 7.1 Å thick, with its lowest 55% of atoms held and Al outermost. In rev-vdW-DF2 it had the lowest surface energy of 29 endings of 9 low-index faces that aren't polar, each in its smallest cell, at chemical potentials midway between those of the film's equilibria with its two neighbouring solids. In rev-vdW-DF2's tests of this slab with Cl, CO and an adatom, a finer k-mesh than the energies' moved an energy of adsorption by up to 0.07 eV (5.8%), a wider cell (where the site was the same) by 0.02 eV (1.8%), and more held layers by 0.10 eV (8.0%), where the percentages are of those energies' mean size. The film is taken to be this form of the crystal, though it may grow in another, or be amorphous.", "method": "Plane-wave PAW DFT in our DFT code. rev-vdW-DF2 made the structures and vibrations, from starts that learned potentials proposed, and r²SCAN+rVV10, optB88-vdW and RPBE are single points on those structures. optB88-vdW is close kin to rev-vdW-DF2, so their agreement shows little. RPBE has no dispersion, so it binds large fragments too weakly, to the slab and to each other. A star marks what is adsorbed. Energies are electronic, with no zero-point energy unless they say so. PET-MAD ran with D3 dispersion. The slab is Al80Cu30, with its lowest 60 atoms held, in a cell of 1.83 nm² by 27.5 Å, with a dipole correction. Its k-mesh is 2×2 shifted for structures and 3×3 for energies, which are extrapolated from a Gaussian smearing of 0.2 eV. Each energy had a search for lower electronic states. rev-vdW-DF2's also tested for a magnet, and the other methods have spin only where it found one. In a bond or a structure the slab's atoms are marked (s) and the layer's (l), and z is from the slab's highest atom under the layer alone. Atoms count as bonded within 1.22 times the sum of their covalent radii plus 0.1 Å, and hollows of different stacking aren't told apart. Wavenumbers are with the slab held still, so by the reduced mass the stretch of a bond to one of its atoms is too low, by up to about half where that atom is much the lighter. The layer is held still too, so the stretch of a heavy atom's bond to one of its light atoms can be several times too low. The layer serves as the surface. Its atoms stay near their places in the lowest arrangement found in which all touch the slab, and none of the slab's moves by over about 1.8 Å. Each energy is taken against that layer alone. Whatever the equation names is added to the whole layer. Whether such a layer would form, or last at a process's temperature, isn't tested here.", "the_layer_alone_in_rev-vdW-DF2": {"copies_by_their_bonds": {"Cu to 1 Al": 15, "Cu to 4 Al": 12, "Cu to 6 Al and 2 Cu": 3, "Cu to 2 Al": 3, "Cu to 3 Al and 1 Cu": 2, "Cu to 3 Al": 2, "Cu to 7 Al and 2 Cu": 1, "Cu to 6 Al and 1 Cu": 1, "Cu to 6 Al": 1}, "contacts_of_bonding_length_between_copies": {"Cu–Cu": 100}, "it_rebuilds_the_face": "It moves atoms of the slab by up to about 1.6 Å."}, "known_errors": ["Against 9 binding energies of H, O and small molecules on Ru, Rh and Ir, derived from measurements, the mean absolute error was 0.33 eV (29% of the mean size) in rev-vdW-DF2, 0.49 (43%) in r²SCAN+rVV10, 0.33 (29%) in optB88-vdW and 0.29 (25%) in RPBE. In rev-vdW-DF2, all of them were too strong. RPBE's error is mostly that of NH₃ and two alkanes, which it binds too weakly or not at all. In rev-vdW-DF2, 7 differences between them of over 0.2 eV (0.61 on average) were 25% off, and 100% had the right sign. So rev-vdW-DF2 missed our pass mark (0.2 eV and 25%, with differences under 50% off and 85% right in sign). Trends between faces are barely tested. No measured case had a halogen, a precursor or a large ligand, or was on Mo or a compound.", "In all 26 whole reactions that were checked against tabulated enthalpies (of metal halides, carbonyls and RuO₄), all four methods put the way from the gaseous precursor to the film too far uphill, by a mean 1.6 to 1.9 eV a molecule (47% to 57% of the mean size). Their spread doesn't show this error, and how it's shared among the steps is unknown.", "That check is of clean faces. Among spectators only two values were checked, water's binding among O on Ru and CO's barrier to burning among O on Rh (with 0.44 of a layer, against the measured 0.5), and the mean absolute error was 0.18 eV (20% of the mean size) in rev-vdW-DF2, 0.33 (37%) in r²SCAN+rVV10, 0.18 (21%) in optB88-vdW and 0.27 (30%) in RPBE. These are too few for a pass.", "A lower arrangement may exist. A fragment that is no step's reactant has seldom had such a start.", "Of 161 random states and tops on covered faces, a search twice as long from another seed found one lower by over 0.1 eV for 29 (18%), by 1.12 eV at most, and only a higher one for 25. It found one for 1 of the 2 that had none.", "In 14 random cases with no spin in the narrower cells, VASP's r²SCAN+rVV10 gave the saddles' heights over their two ends within 0.008 eV of this program's on average (1.0% of their mean size), and 0.04 eV at worst."], "search": "The learned potential PET-MAD relaxed 112 starts, and then 96 changes to the lowest. The starts brought the free molecule down onto the layer, and as that could bond its centre to the surface, 72 more were docked. Another learned potential relaxed the lowest again, with more starts. DFT relaxed 4 of the proposed structures.", "reaction": "Al(CH3CH(CH2)CH3)3(g) → Al(CH3CH(CH2)CH3)3*", "its_energy_eV": {"covered": {"rev-vdW-DF2": -2.22, "r²SCAN+rVV10": -2.85, "optB88-vdW": -2.33, "RPBE": -0.05, "range": "2.80 eV, 150% of their mean size (0.63 eV without RPBE)", "signs": "agree"}}, "in_rev-vdW-DF2": {"bonded": "Al to 3 Cu; C to 1 Cu (×2)", "bonds_to_the_slab_Å": {"Al1–Cu(l)": [2.43, 2.45, 2.72], "C2–Cu(l)": [2.12], "C28–Cu(l)": [2.21]}, "own_bonds_Å": {"Al1–C2": 2.21, "C2–C5": 1.54, "C5–C7": 1.53, "C5–C11": 1.52, "Al1–C15": 1.99, "C15–C18": 1.54, "C18–C20": 1.53, "C18–C24": 1.53, "Al1–C28": 2.13, "C28–C31": 1.54, "C31–C33": 1.53, "C31–C37": 1.53}, "bader_charge_e": 0.16, "bader_charges_e": {"Al1": 2.06, "C2": -0.54, "C5": 0.09, "C7": 0.02, "C11": 0.02, "C15": -0.66, "C18": 0.08, "C20": 0.01, "C24": 0.02, "C28": -0.63, "C31": 0.09, "C33": 0.03, "C37": 0.01}, "work_function_eV": {"the_layer_alone": 4.74, "with_it": 4.28}, "wavenumbers_cm-1": "41 44 56 62 71 74 78 82 92 95 113 139 153 166 180 196 212 228 238 245 249 258 272 275 308 312 355 359 377 382 394 405 419 516 529 547 560 631 652 801 805 807 884 886 900 922 929 930 939 941 944 988 991 1003 1051 1056 1060 1141 1142 1146 1156 1159 1168 1188 1191 1195 1251 1261 1274 1288 1294 1303 1340 1340 1345 1352 1358 1359 1366 1370 1380 1417 1422 1426 1428 1430 1433 1440 1440 1444 1445 1449 1450 2634 2718 2751 2801 2868 2893 2896 2904 2907 2910 2915 2923 2925 2926 2949 2954 2964 2966 2978 2980 2988 2989 2990 2996 2997 3000 3004", "structure_Å": "Al1 0.00 0.00 3.99; C2 -0.89 -1.93 4.59; H3 -0.25 -2.83 4.61; H4 -0.56 -1.40 5.52; C5 -2.35 -2.35 4.87; H6 -2.71 -2.96 4.00; C7 -2.43 -3.28 6.08; H8 -2.10 -2.75 6.99; H9 -3.46 -3.63 6.24; H10 -1.78 -4.16 5.94; C11 -3.32 -1.18 5.01; H12 -3.33 -0.55 4.11; H13 -4.35 -1.55 5.17; H14 -3.05 -0.55 5.87; C15 -1.05 1.45 4.85; H16 -2.09 1.27 4.53; H17 -1.04 1.27 5.94; C18 -0.72 2.93 4.59; H19 -0.71 3.09 3.48; C20 0.65 3.34 5.11; H21 1.46 2.78 4.62; H22 0.73 3.16 6.20; H23 0.85 4.41 4.93; C24 -1.81 3.85 5.15; H25 -1.88 3.76 6.24; H26 -2.80 3.59 4.73; H27 -1.61 4.91 4.91; C28 1.98 -0.23 4.76; H29 2.95 -0.01 4.25; H30 1.85 0.71 5.33; C31 2.26 -1.39 5.74; H32 1.34 -1.61 6.31; C33 3.33 -0.96 6.75; H34 4.28 -0.73 6.23; H35 3.03 -0.07 7.31; H36 3.54 -1.77 7.47; C37 2.69 -2.67 5.02; H38 1.95 -2.99 4.27; H39 2.84 -3.49 5.73; H40 3.64 -2.50 4.49; Cu(l) -0.27 0.42 1.31; Cu(l) 1.95 -0.39 2.55; Cu(l) -0.54 -1.84 2.51"}, "notes": ["So that value says nothing of the layer's effect, and isn't given."], "doubts": ["Some of these results are doubtful; see the notes after them."], "notes_on_the_results": {"doubts": ["The layer itself may not last. In rev-vdW-DF2 a structure of it in which one of the slab's atoms left its site lay 0.98 eV lower, and was set aside."]}, "run_times": ["a search for a fragment's layers with the learned potential PET-MAD (153 atoms): 6,309 s on 16 vCPUs (AMD EPYC).", "anneals by molecular dynamics, and relaxations with a learned potential, and not DFT (150 atoms): 49 s on one shared H100.", "relaxations with a learned potential, and not DFT, 2 runs (150 to 190 atoms): 2 to 69 s each on one shared H100.", "rev-vdW-DF2 relaxation of a slab in our DFT code, 8 runs (150 to 190 atoms): 393 to 1,798 s each on 16 vCPUs (AMD EPYC, Intel Xeon).", "a run of our DFT code that needed more memory, 3 runs (150 to 190 atoms): 396 to 640 s each on 16 vCPUs (AMD EPYC, Intel Xeon).", "rev-vdW-DF2 single point on a slab in our DFT code, with a search for lower electronic states, 3 runs (150 to 190 atoms): 396 to 656 s each on 32 vCPUs (Intel Xeon).", "a search for a fragment's poses with the learned potential PET-MAD (190 atoms): 3,963 s on 16 vCPUs (Intel Xeon).", "r²SCAN+rVV10 single point on a slab in our DFT code, with a search for lower electronic states, 2 runs (150 to 190 atoms): 370 to 415 s each on 16 vCPUs (AMD EPYC, Intel Xeon).", "optB88-vdW single point on a slab in our DFT code, with a search for lower electronic states, 2 runs (150 to 190 atoms): 139 to 182 s each on 16 vCPUs (AMD EPYC, Intel Xeon).", "RPBE single point on a slab in our DFT code, with a search for lower electronic states, 2 runs (150 to 190 atoms): 112 to 151 s each on 16 vCPUs (AMD EPYC, Intel Xeon).", "rev-vdW-DF2 single point on a slab in our DFT code, with a search for lower electronic states (150 atoms): 130 s on 16 vCPUs (Intel Xeon).", "rev-vdW-DF2 force constants of an adsorbate by finite differences in our DFT code, 7 runs (190 atoms): 1,652 to 5,478 s each on 16 vCPUs (AMD EPYC, Intel Xeon)."]}